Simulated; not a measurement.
{"formula": "BiCrO3", "space_group": "P2_1/c", "property": "altermagnetism and spin splitting", "method": {"name": "r²SCAN+U (U = 1 eV on Cr)", "program": "dft", "known_error": "Its classing of a given order agreed with a second analysis for all 137 antiferromagnets in our tests, so it is as sure as the calculated order and structure."}, "notes": ["The values leave out spin–orbit coupling.", "The remaining notes are on the crystal's structure and ground state.", "In our tests on oxides, the gap in r²SCAN with a U missed measured ones by 0.5 eV on average, and was about as often too wide as too narrow.", "With spin–orbit coupling a gap in r²SCAN+U is usually too narrow, so it needn't be nearer the real one than the gap without.", "r²SCAN+U can choose the wrong magnetic order, or give one to a crystal that really has none."], "caution": "The crystal's structure or ground state is in some doubt; see the notes after the results.", "values": {"is_altermagnet": false, "largest_spin_moment_within_a_sphere_μB": 2.36, "best_other_order_less_best_altermagnet_meV_per_magnetic_atom": -27}, "measured": ["Measured on BiCrO3 (monoclinic distorted perovskite, C2/c): ordered moment 2.55 μB (powder, for Cr, neutron diffraction).", "Measured on CrBiO3 (C2/c): ordered moment 2.55 μB (for Cr, by neutron diffraction)."], "structure": {"cell": {"a": 7.147, "b": 5.035, "c": 7.182, "beta": 104.08}, "sites": [["Bi", "4e", 0.1535, 0.2646, 0.1553], ["Cr", "4e", 0.4251, 0.7531, 0.0571], ["O", "4e", 0.1691, 0.6188, 0.5473], ["O", "4e", 0.3114, 0.0936, 0.4403], ["O", "4e", 0.4388, 0.5667, 0.3117]], "relaxed_in": "r²SCAN+U (U = 1 eV on Cr)", "starting_structure": "a calculated one from the Alexandria database"}, "ground_state": {"method": "r²SCAN+U", "program": "dft", "energy_above_hull_meV_per_atom": 42, "magnetic_order": "antiferromagnetic"}, "notes_on_the_results": {"notes": ["In the calculated order, spins are opposed in all of the Cr–Cr pairs at 2.90 Å and in all at 2.96 Å. The real crystal's pattern can be another.", "It isn't an altermagnet, since an inversion takes one spin's atoms to the other's, which makes the two spins' bands the same at every k-point. Of the orders that were searched, the best altermagnet lies 27 meV per Cr higher. That compares the best order of each sort on the structure and k-points of the search's rougher runs, and so leaves out what each gains by relaxing.", "The remaining notes are on the crystal's structure and ground state.", "Another structure of this formula, one from the Materials Project in space group Pnma, lies 22 meV per atom below the crystal.", "Another structure of this formula, a measured one (COD 4004038) in space group C2/c, lies 22 meV per atom below the crystal."]}}